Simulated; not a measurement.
{"formula": "FrLi3S2", "space_group": "C2/m", "property": "spin–orbit splittings at the band edges", "method": {"name": "r²SCAN with spin–orbit coupling", "program": "dft", "known_error": "In our tests on 11 semiconductors with no atom heavier than tellurium, r²SCAN's split-off energies were typically 5% under the measured ones (in Carrier and Wei, arXiv:cond-mat/0403409), while its gaps are usually too narrow, and its spin splittings have had only one test against measurement (Sakano et al., arXiv:1205.3005)."}, "notes": ["The bands, and so the gap, were made self-consistent with spin–orbit coupling, with no atom moved.", "The crystal has an inversion, which with time reversal keeps every level twofold, so no band's spins are split.", "The remaining notes are on the crystal's structure and ground state.", "Nearly all the compounds of Fr from which the hull is built are copies of like elements' compounds, so a missing competing phase is likelier than usual.", "The gap in r²SCAN is typically 20 to 30% too narrow, by our tests."], "values": {"r²SCAN_gap_without_the_coupling_eV": 3.39, "r²SCAN_gap_with_the_coupling_eV": 3.37, "valence_top_at": "Γ", "conduction_bottom_at": "Γ", "valence_spin_splitting_meV": 0, "valence_spin_splitting_coefficient_α_eV_Å": 0, "conduction_spin_splitting_meV": 0, "conduction_spin_splitting_coefficient_α_eV_Å": 0}, "structure": {"cell": {"a": 16.196, "b": 4.216, "c": 8.546, "beta": 112.04}, "sites": [["Fr", "4i", 0.1352, 0, 0.0418], ["Li", "4i", 0.0619, 0, 0.3913], ["Li", "4i", 0.311, 0, 0.5437], ["Li", "4i", 0.4061, 0, 0.3752], ["S", "4i", 0.1894, 0, 0.6414], ["S", "4i", 0.4726, 0, 0.7185]], "relaxed_in": "r²SCAN", "starting_structure": "a guess, made by putting other elements into another crystal's structure, with its cell estimated from like compounds, by learned potentials and a fit to DFT's volumes"}, "ground_state": {"method": "r²SCAN", "program": "dft", "energy_above_hull_meV_per_atom": 23, "magnetic_order": "none"}, "notes_on_the_results": {"notes": ["Without the coupling, neither edge is a threefold level that lies clear of the other bands, so no split-off energy is given."]}, "run_times": {"this_property": ["r²SCAN+SOC single point with band energies (12 atoms, 36 k-points, with a search for the band edges over many further k-points): 2.1 min on 16 vCPUs (Intel Xeon)."]}}